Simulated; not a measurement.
{"formula": "ScCo2Al", "space_group": "P4/mmm", "property": "electric field gradients and quadrupole couplings", "method": {"name": "r²SCAN", "program": "dft", "known_error": "In our tests on 74 crystals, none a known magnet or with a U, 83 quadrupole couplings lay typically 10% from the measured ones, but small ones can be far off, and in four salts with nearly degenerate d orbitals Fe's Mössbauer splittings were mostly 1.6 to 3 times too large."}, "notes": ["The gradients are for atoms at rest. Vzz is the tensor's principal value of largest size. A coupling is the size of eQVzz/h, for the isotope's tabulated quadrupole moment Q (Stone, IAEA, INDC(NDS)-0833, 2021).", "The gradients are those of the magnetic state, whose order, uneven filling of the orbitals or slight distortion can give a site a gradient or an asymmetry that the structure's symmetry forbids. Where it makes a site's atoms differ, the largest is given. An NQR line leaves out the hyperfine field of that order, which would split it.", "The remaining notes are on the crystal's structure and ground state.", "r²SCAN puts the magnetic metals Cr, Fe and Co too low in energy beside many of their compounds, so one that has been made can seem unstable, most of all where that element is among its competing phases.", "r²SCAN can give a metal moments that are too large, or that the real one lacks, and can choose the wrong order."], "caution": "Some of these results are doubtful; see the notes after them.", "structure": {"cell": {"a": 4.228, "c": 2.974}, "sites": [["Sc", "1a", 0, 0, 0], ["Co", "2e", 0, 0.5, 0.5], ["Al", "1c", 0.5, 0.5, 0]], "relaxed_in": "r²SCAN", "starting_structure": "a calculated one from the Open Quantum Materials Database"}, "values": {"sites": {"Sc": {"Vzz_1e21_V_per_m2": 1.91, "asymmetry": 0.0, "isotope": "45Sc", "quadrupole_coupling_size_MHz": 10.2, "highest_NQR_line_MHz": 2.18}, "Co": {"Vzz_1e21_V_per_m2": -2.17, "asymmetry": 0.85, "isotope": "59Co", "quadrupole_coupling_size_MHz": 22.0, "highest_NQR_line_MHz": 4.35}, "Al": {"Vzz_1e21_V_per_m2": 1.81, "asymmetry": 0.0, "Vzz_axis": "along c", "isotope": "27Al", "quadrupole_coupling_size_MHz": 6.41, "highest_NQR_line_MHz": 1.92}}}, "ground_state": {"method": "r²SCAN", "program": "dft", "energy_above_hull_meV_per_atom": 56, "magnetic_order": "antiferromagnetic"}, "notes_on_the_results": {"notes": ["By Löwdin's projections, Al's p orbital along the axis of Vzz holds 0.76 electrons, and the two across it 0.95 each on average. These counts move charge from anions to cations, so they compare only between sites with like neighbours, and to about 0.03 electron. In our tests an imbalance of under 0.2 electron followed the gradient poorly.", "At Sc and Co, a coarser mesh of k-points may change the gradient by up to a quarter, or by 0.04 × 10²¹ V/m² where it is small.", "Where the asymmetry is near 1, Vzz's sign and axis say little.", "The remaining notes are on the crystal's structure and ground state.", "Another structure of this formula, one from the Materials Project in space group Fm-3m, lies 51 meV per atom below the crystal."]}, "run_times": {"this_property": ["r²SCAN single point with electric field gradients, 2 runs (8 atoms, spin-polarised): 43 s (1,694 k-points) and 84 s (3,600 k-points) on 16 vCPUs.", "r²SCAN single point (8 atoms, 2,028 k-points, spin-polarised): 44 s on 16 vCPUs (AMD EPYC).", "Together these used 46 vCPU-minutes."]}}